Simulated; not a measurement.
{"material": "amorphous C₆₈H₃₂ at 1.969 g/cm³", "family": "covalent amorphous films", "design": {"base": "C", "second": "H", "second_percent": 32, "third": null, "third_percent": 0, "fourth": null, "fourth_percent": 0, "packing": 72}, "nominal_atomic_percent": {"C": 68.0, "H": 32.0}, "method": "One cell of this glass, which learned potentials quenched from the melt and DFT then relaxed. One cell's values scatter about the glass's. Springs hindered gas molecules from forming while it was hot, and where there is Si they also hinder any O from bonding to C or H. The density is an input. So fast a quench leaves far more dangling bonds than a real film has, and the composition may really crystallise or unmix. VASP then calculated the cells in r²SCAN+rVV10 at one k-point, without spin. A cell counts as relaxed if no force is over 0.15 eV/Å. A learned potential proposes how the ions follow a strain or a field, and directions in which it slides are pinned. That can leave one cell's modulus a fifth too high. The moduli are Voigt's averages, an upper bound. Neighbours are counted within 0.4 Å of the sum of their covalent radii but not across four-membered rings, and their means are over the atoms other than hydrogen. The mean bond length averages each kind of bond's median, and leaves out bonds to hydrogen. The formation energy is from the elements' crystals and molecules, whose runs had their own cutoff and k-meshes, with no correction. The electrons' responses are plain r²SCAN's. The spectrum is of independent electrons on a finer mesh, with the empty bands raised by HSE06's shift. The index is at 633 nm, from ε∞ in a finite field, with that spectrum's dispersion. A defect's absorption can pull a cell's index below √ε∞.", "check_against_measurements": {"summary": "Against measurements on deposited films, at their measured densities, this method's mean error, and its root-mean-square error in a change, were: Young's modulus 15% high and 31% (9 cases, and 4 with no value); index 31% high and 76% (10 cases, and 7 with no value); dielectric constant κ 4% low and 23% (13 cases, and 1 with no value). Over amorphous materials of all sorts, they were 1% high and 2% for 50 bond lengths, and 1% high and 13% for 53 coordination numbers. The index did no better than predicting no change. No formation energy or thermal conductivity was compared.", "properties": {"Young's modulus": {"bar": "missed, with an error in a change of 31%, against a bar of 22% and 143% for predicting no change", "least_change_taken_as_resolved": "37%"}, "dielectric constant κ": {"bar": "missed, with an error in a change of 23%, against a bar of 15% and 40% for predicting no change", "least_change_taken_as_resolved": "27%"}, "mean bond length": {"bar": "missed, with an error in a change of 2.7% among films, against a bar of 2% and 22% for predicting no change", "least_change_taken_as_resolved": "4%"}, "mean coordination number": {"bar": "missed, with an error in a change of 13% (15% among films), against a bar of 10% and 69% for predicting no change", "least_change_taken_as_resolved": "17%"}}, "failed": {"refractive index": "an error in a change of 76%, against a bar of 3.5% and 18% for predicting no change"}}, "atoms_in_the_cell": {"C": 89, "H": 42}, "density_g_per_cm3": 1.969, "youngs_modulus_gpa": 166.434, "mean_coordination": 3.281, "mean_bond_length_angstrom": 1.441, "formation_energy_ev_per_atom": 0.19, "pressure_gpa": 4.621, "bulk_modulus_gpa": 105.727, "shear_modulus_gpa": 67.239, "hse06_gap_between_levels_at_gamma_ev": 0.279, "failures": ["It gave no response to a field. Its gap in r²SCAN is under 0.25 eV, which is too narrow for a finite field."], "structure_from_the_learned_potential": {"cubic_cell_side_angstrom": 9.786, "positions_angstrom": {"C": [[3.307, 8.836, 7.878], [8.457, 7.159, 6.824], [4.037, 8.061, 8.986], [3.367, 1.025, 5.11], [3.698, 7.826, 3.162], [9.071, 2.387, 2.606], [6.844, 3.575, 1.431], [9.604, 1.619, 8.006], [8.427, 7.273, 1.813], [2.656, 1.674, 4.046], [0.625, 2.039, 2.88], [7.599, 9.178, 0.595], [7.031, 0.14, 6.101], [3.056, 4.512, 0.003], [5.616, 4.01, 0.933], [9.063, 6.655, 5.58], [8.971, 2.501, 1.19], [1.951, 0.783, 9.102], [3.566, 3.473, 7.581], [8.078, 8.578, 1.879], [5.881, 6.389, 8.866], [2.63, 1.561, 1.509], [4.952, 4.075, 5.619], [0.471, 5.837, 7.409], [1.821, 6.404, 3.948], [7.045, 3.611, 2.819], [2.09, 9.651, 8.045], [2.607, 4.937, 5.771], [0.702, 1.549, 9.122], [4.676, 6.842, 8.429], [1.544, 5.007, 7.973], [3.965, 3.842, 8.969], [7.885, 8.391, 4.253], [0.474, 2.133, 5.269], [7.526, 2.808, 9.035], [7.805, 2.944, 0.593], [6.805, 0.447, 3.345], [4.495, 0.591, 0.085], [6.474, 0.018, 7.417], [1.639, 9.046, 5.687], [8.724, 8.807, 9.343], [9.201, 6.662, 2.988], [4.737, 4.772, 1.728], [0.759, 5.007, 0.616], [8.016, 6.67, 0.472], [3.001, 0.955, 0.316], [9.297, 6.673, 7.945], [1.195, 9.689, 6.964], [3.429, 1.878, 2.751], [5.174, 8.204, 3.15], [3.01, 9.635, 5.665], [3.865, 4.793, 5.097], [1.297, 1.941, 4.103], [5.116, 5.055, 3.079], [7.542, 3.952, 5.86], [0.386, 5.941, 5.918], [3.801, 8.89, 6.632], [6.66, 7.14, 9.756], [1.749, 4.819, 9.339], [7.932, 2.647, 3.373], [7.858, 9.178, 3.154], [7.675, 1.382, 5.678], [0.884, 7.114, 3.131], [6.216, 2.973, 8.63], [4.843, 3.341, 6.753], [6.291, 8.486, 0.198], [6.307, 4.476, 5.105], [8.426, 7.003, 4.278], [1.552, 5.647, 5.134], [0.373, 2.028, 0.608], [5.224, 3.578, 9.445], [1.394, 8.197, 2.436], [7.173, 1.694, 4.253], [6.033, 2.797, 7.279], [6.742, 8.824, 5.153], [6.198, 4.382, 3.618], [7.407, 2.611, 6.613], [9.105, 7.304, 9.299], [2.733, 8.583, 2.534], [0.116, 0.816, 6.916], [3.22, 6.619, 3.686], [4.11, 5.559, 3.979], [8.451, 2.626, 7.873], [5.008, 8.965, 9.707], [2.528, 4.472, 7.079], [1.281, 1.863, 1.659], [3.46, 4.984, 1.248], [5.76, 9.341, 4.056], [9.234, 1.135, 5.614]], "H": [[6.981, 0.604, 8.174], [4.959, 0.126, 4.467], [7.398, 6.9, 6.965], [1.703, 7.969, 5.779], [4.364, 1.323, 2.799], [5.76, 7.302, 3.311], [3.261, 7.747, 9.712], [4.747, 1.109, 8.939], [8.464, 8.258, 6.793], [3.711, 2.935, 2.682], [0.271, 7.226, 0.024], [8.027, 5.587, 0.462], [5.39, 8.494, 2.129], [7.527, 0.476, 0.645], [6.451, 0.86, 2.401], [3.041, 9.461, 2.018], [9.602, 9.356, 9.657], [8.969, 3.595, 7.786], [4.347, 1.407, 5.365], [9.207, 5.57, 2.908], [3.061, 2.487, 7.602], [8.476, 9.193, 8.371], [6.27, 5.457, 8.479], [5.442, 0.396, 7.397], [7.751, 4.688, 6.634], [0.762, 2.874, 6.003], [8.418, 3.945, 5.21], [0.736, 8.799, 1.826], [6.29, 5.559, 5.314], [5.074, 1.117, 0.843], [4.654, 8.303, 6.327], [0.95, 4.291, 1.412], [1.039, 9.29, 4.825], [7.507, 6.401, 4.209], [9.312, 0.316, 4.91], [9.549, 4.847, 0.24], [6.195, 2.155, 4.419], [4.124, 6.285, 7.684], [6.389, 8.766, 7.71], [0.827, 5.986, 1.08], [6.337, 7.966, 5.686], [2.753, 5.521, 1.853]]}}, "structure_relaxed_by_dft": {"cubic_cell_side_angstrom": 9.786, "positions_angstrom": {"C": [[3.345, 8.862, 7.81], [8.441, 7.104, 6.818], [4.041, 8.021, 8.89], [3.38, 1.177, 5.1], [3.679, 7.858, 3.135], [9.068, 2.376, 2.612], [6.869, 3.605, 1.473], [9.558, 1.514, 8.023], [8.393, 7.201, 1.814], [2.658, 1.789, 4.019], [0.609, 2.041, 2.874], [7.56, 9.102, 0.591], [7.058, 0.076, 6.143], [3.079, 4.576, 0.035], [5.642, 4.058, 0.981], [9.037, 6.596, 5.57], [8.94, 2.443, 1.191], [1.942, 0.735, 9.08], [3.569, 3.525, 7.614], [8.054, 8.509, 1.88], [5.892, 6.341, 8.793], [2.626, 1.559, 1.474], [4.983, 4.179, 5.722], [0.461, 5.801, 7.401], [1.826, 6.409, 3.938], [7.064, 3.62, 2.871], [2.098, 9.631, 8.012], [2.61, 4.977, 5.786], [0.679, 1.471, 9.121], [4.697, 6.812, 8.315], [1.542, 5.007, 7.992], [3.977, 3.885, 9.01], [7.894, 8.372, 4.252], [0.509, 2.151, 5.283], [7.492, 2.787, 9.051], [7.794, 2.937, 0.626], [6.828, 0.448, 3.356], [4.488, 0.54, 0.059], [6.725, 9.629, 7.403], [1.698, 9.121, 5.625], [8.698, 8.728, 9.348], [9.189, 6.617, 2.993], [4.759, 4.828, 1.782], [0.751, 4.962, 0.656], [7.991, 6.589, 0.479], [3.001, 0.93, 0.293], [9.269, 6.618, 7.942], [1.189, 9.661, 6.938], [3.433, 1.909, 2.709], [5.151, 8.27, 3.104], [3.034, 9.774, 5.646], [3.893, 4.908, 5.174], [1.29, 2.035, 4.108], [5.15, 5.101, 3.142], [7.519, 3.931, 5.976], [0.373, 5.896, 5.908], [3.858, 9.003, 6.583], [6.624, 7.044, 9.758], [1.754, 4.837, 9.372], [7.948, 2.664, 3.42], [7.876, 9.152, 3.15], [7.704, 1.368, 5.69], [0.872, 7.098, 3.115], [6.201, 2.952, 8.684], [4.829, 3.411, 6.787], [6.262, 8.408, 0.191], [6.336, 4.498, 5.172], [8.412, 6.979, 4.268], [1.547, 5.627, 5.118], [0.352, 1.955, 0.603], [5.237, 3.592, 9.493], [1.368, 8.176, 2.399], [7.188, 1.681, 4.283], [5.933, 2.552, 7.293], [6.74, 8.787, 5.135], [6.215, 4.397, 3.678], [7.381, 2.549, 6.649], [9.079, 7.228, 9.301], [2.699, 8.597, 2.508], [0.08, 0.736, 6.921], [3.22, 6.658, 3.694], [4.15, 5.647, 4.051], [8.42, 2.549, 7.9], [4.992, 8.894, 9.681], [2.528, 4.506, 7.11], [1.264, 1.816, 1.646], [3.48, 5.05, 1.287], [5.771, 9.346, 4.063], [9.241, 1.126, 5.614]], "H": [[6.885, 0.54, 8.211], [4.988, 0.151, 4.494], [7.376, 6.892, 6.97], [1.816, 8.039, 5.655], [4.361, 1.339, 2.779], [5.77, 7.37, 3.138], [3.217, 7.695, 9.572], [4.754, 1.03, 8.899], [8.5, 8.198, 6.778], [3.724, 2.97, 2.61], [0.25, 7.144, 0.02], [8.016, 5.505, 0.477], [5.299, 8.664, 2.105], [7.475, 0.402, 0.648], [6.472, 0.87, 2.412], [2.984, 9.491, 2.004], [9.571, 9.289, 9.664], [8.98, 3.498, 7.797], [4.38, 1.55, 5.288], [9.217, 5.521, 2.937], [3.066, 2.533, 7.659], [8.437, 9.092, 8.369], [6.306, 5.425, 8.388], [5.517, 1.535, 7.272], [7.655, 4.634, 6.806], [0.904, 2.743, 6.106], [8.438, 3.978, 5.394], [0.702, 8.754, 1.766], [6.383, 5.585, 5.365], [5.082, 1.058, 0.817], [4.735, 8.469, 6.253], [0.961, 4.228, 1.438], [1.086, 9.383, 4.772], [7.468, 6.397, 4.184], [9.331, 0.336, 4.874], [9.547, 4.787, 0.263], [6.201, 2.134, 4.438], [4.18, 6.297, 7.514], [6.296, 8.678, 7.669], [0.782, 5.926, 1.157], [6.333, 7.914, 5.653], [2.757, 5.591, 1.872]]}}, "run_times": ["melt and quenches on learned NEPs in LAMMPS, and an anneal on PET-MAD-S 1.6, 6 runs (131 to 132 atoms): 6,972 to 8,831 s each on 4 vCPUs (AMD EPYC).", "r²SCAN+rVV10 relaxation in VASP, 5 runs (131 to 132 atoms): 279 to 1,771 s each on 16 vCPUs (AMD EPYC, Intel Xeon).", "a step, with no result, 3 runs: 52 to 192 s each on 16 vCPUs (AMD EPYC).", "r²SCAN+rVV10 elastic constants in VASP, 5 runs (131 to 132 atoms): 604 to 3,308 s each on 16 vCPUs (AMD EPYC, Intel Xeon).", "HSE06 levels in VASP, 3 runs (131 atoms): 63 to 407 s each on 16 vCPUs (AMD EPYC, Intel Xeon).", "r²SCAN optical spectrum in VASP, 3 runs (131 atoms): 272 to 1,010 s each on 16 vCPUs (AMD EPYC, Intel Xeon)."]}